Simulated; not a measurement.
{"formula": "BaIn2O4", "space_group": "P2_1/c", "property": "relaxed structure and ground state", "method": {"name": "PBE0", "program": "dft", "in_general": "The crystal is relaxed with density functional theory in a plane-wave PAW code, using PBE0, a hybrid functional with a quarter of exact exchange, with spin. DFT starts from a learned potential's guess (PET-MAD or PET-OMat) where that lies near the starting structure, and from the starting structure too where the guess goes far. A few collinear magnetic orders are tried wherever a moment survives, and the relaxation keeps the starting symmetry unless such an order lowers it. All this is at 0 K, for perfectly ordered crystals, without zero-point energy, spin–orbit coupling, a Hubbard U or long-range dispersion forces. Here r²SCAN relaxes each crystal first and searches its magnetic orders. PBE0 then relaxes it again on a coarser k-mesh, and its energy is corrected to the usual mesh by the change that r²SCAN shows between the two. In HSE06, where we tested it, that leaves an error of about 2 meV per atom in an insulator, and up to 20 in a metal. Where both functionals give a crystal no moments and a gap of over 0.15 eV, and r²SCAN shows that the coarser mesh displaces its structure, that is corrected in the same way.", "caveats": ["PBE0 is meant for wide gaps. In our tests, those that it put under 5 eV were 0.5 eV too wide on average, though ZnO's and AgCl's were a little too narrow."]}, "structure": {"cell": {"a": 10.423, "b": 5.835, "c": 14.467, "beta": 110.26}, "sites": [["Ba", "4e", 0.0779, 0.2441, 0.4389], ["Ba", "4e", 0.2451, 0.7426, 0.3097], ["In", "4e", 0.082, 0.2427, 0.1865], ["In", "4e", 0.2737, 0.751, 0.5711], ["In", "4e", 0.3785, 0.247, 0.6943], ["In", "4e", 0.4437, 0.2471, 0.448], ["O", "4e", 0.0089, 0.0185, 0.2683], ["O", "4e", 0.0917, 0.6929, 0.4467], ["O", "4e", 0.1875, 0.0441, 0.6143], ["O", "4e", 0.2164, 0.5085, 0.6556], ["O", "4e", 0.2852, 0.2021, 0.8173], ["O", "4e", 0.368, 0.5776, 0.9808], ["O", "4e", 0.4184, 0.051, 0.065], ["O", "4e", 0.4591, 0.5938, 0.1931]], "relaxed_in": "PBE0", "starting_structure": "a calculated one from the Materials Project", "before_relaxation": {"space_group": "P2_1/c", "cell": {"a": 10.577, "b": 5.93, "c": 14.674, "beta": 109.97}, "sites": [["Ba", "4e", 0.0797, 0.2437, 0.4388], ["Ba", "4e", 0.2447, 0.7424, 0.3093], ["In", "4e", 0.0822, 0.2426, 0.1863], ["In", "4e", 0.2733, 0.7492, 0.5704], ["In", "4e", 0.3788, 0.2457, 0.6939], ["In", "4e", 0.4443, 0.2461, 0.4468], ["O", "4e", 0.0093, 0.0172, 0.2682], ["O", "4e", 0.0907, 0.6934, 0.4469], ["O", "4e", 0.1883, 0.0432, 0.6146], ["O", "4e", 0.2167, 0.5073, 0.6556], ["O", "4e", 0.2835, 0.2016, 0.8177], ["O", "4e", 0.3674, 0.5788, 0.9798], ["O", "4e", 0.4186, 0.0523, 0.0652], ["O", "4e", 0.4602, 0.5962, 0.1917]]}}, "values": {"volume_Å3_per_atom": 14.74, "density_g_per_cm3": 6.94, "formation_energy_eV_per_atom": -1.957, "band_gap_eV": 3.5, "least_direct_gap_eV": 3.5, "magnetic_order": "none"}, "notes_on_the_results": {"notes": ["Relaxed BaIn₂O₄: space group P2_1/c, 56 atoms in the primitive cell, 14.74 Å³ per atom, 6.94 g/cm³", "Neighbours: Ba1 has 11 O at 2.62 to 3.43 Å [1 more O at 3.59 Å]. Ba2 has 9 O at 2.58 to 3.34 Å [1 more O at 3.53 Å]. In1 has 6 O at 2.08 to 2.32 Å [InO₆ octahedron, uneven bonds, angles 78 to 97°]. In2 has 6 O at 2.09 to 2.34 Å [InO₆ octahedron, uneven bonds, angles 78 to 104°]. In3 has 6 O at 2.11 to 2.37 Å. In4 has 6 O (5 at 2.06 to 2.33 and 1 at 2.72 Å). O1 has 2 In at 2.08 Å (164° apart) and 4 Ba (3 at 2.67 to 2.83 and 1 at 3.24 Å). O2 has 2 In at 2.14 and 2.16 Å (163° apart) and 4 Ba at 2.62 to 3.22 Å. O3 has 3 In (1 at 2.12, 1 at 2.15 and 1 at 2.26 Å) and 3 Ba (1 at 2.66, 1 at 3.10 and 1 at 3.16 Å). O4 and O6 have 3 In at 2.09 to 2.20 Å and 2 Ba (1 at 2.58 to 2.59 and 1 at 3.23 to 3.43 Å). O5 has 3 In (1 at 2.06 and 2 at 2.32 Å) and 3 Ba (1 at 2.62, 1 at 3.24 and 1 at 3.26 Å). O7 has 4 In at 2.15 to 2.37 Å. O8 has 4 In (3 at 2.11 to 2.30 and 1 at 2.72 Å) and 1 Ba at 3.34 Å. The shortest In–In distance is 3.05 Å, Ba–In 3.43 Å and Ba–Ba 3.98 Å.", "Formation energy: −1.957 eV per atom, from bcc Ba (space group Im-3m), tetragonal In (space group I4/mmm) and O₂ molecules.", "Magnetism: no moments.", "r²SCAN had relaxed the crystal to 14.80 Å³ per atom.", "Band gap (PBE0): 3.50 eV, direct, at Γ. On this structure r²SCAN's gap is 1.94 eV, and direct. PBE0 is meant for wide gaps. In our tests, those that it put under 5 eV were 0.5 eV too wide on average, though ZnO's and AgCl's were a little too narrow."]}, "run_times": {"this_calculation": ["The learned potential PET-MAD, first guess at the structure, which DFT may not use (56 atoms): 16 s on 4 vCPUs (Intel Xeon).", "r²SCAN single point, 3 runs (56 atoms): from 52 s (8 k-points) to 1.8 min (12 k-points, spin-polarised) on 4 vCPUs, summing to 3.6 min.", "r²SCAN single point (56 atoms, 48 k-points): 18 s on 16 vCPUs (AMD EPYC).", "r²SCAN relaxation (56 atoms, 12 k-points, 5 steps): 46 s on 4 vCPUs (AMD EPYC 9R45).", "PBE0 relaxation (56 atoms, 8 k-points, 6 steps): 3.1 min on 32 vCPUs (Intel Xeon).", "r²SCAN single point with band energies, 2 runs (56 atoms, 12 k-points): 14 s (bands at 11 k-points) and 81 s (bands at 47 k-points) on 16 vCPUs.", "PBE0 single point with band energies (56 atoms, 12 k-points, bands at 2 k-points): 78 s on 32 vCPUs (AMD EPYC).", "Together these used 3.2 vCPU-hours."]}}